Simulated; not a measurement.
{"formula": "CrV5(PO4)6", "space_group": "P1", "property": "band gap", "method": {"name": "HSE06, without phonons or spin–orbit coupling", "program": "dft", "known_error": "In our tests on 44 magnetic insulators of 3d metals, HSE06 missed the measured gap, mostly an edge of absorption, by 0.7 eV on average, and was usually too wide."}, "notes": ["HSE06 can hold up moments and open a false gap in a compound that is really a metal, as many with one d electron or a mixed valence are.", "Coordinates of k are in the reciprocal axes of the conventional cell.", "The remaining notes are on the crystal's structure and ground state.", "r²SCAN+U can choose the wrong magnetic order, or give one to a crystal that really has none.", "With a U, an order of the d orbitals can distort a crystal far more than it really does."], "caution": "The crystal's structure or ground state is in some doubt; see the notes after the results.", "values": {"band_gap_eV": 1.91, "gap_type": "direct", "valence_top_at": "zone-boundary point k = (0, 0, 0.5)", "conduction_bottom_at": "zone-boundary point k = (0, 0, 0.5)", "least_direct_gap_eV": 1.91, "sizes_of_the_largest_moments_within_atomic_spheres_μB": {"Cr": 2.4, "V": 1.58}}, "structure": {"cell": {"a": 8.265, "b": 8.365, "c": 8.374, "alpha": 61.35, "beta": 61.89, "gamma": 61.99}, "sites": [["Cr", "1a", 0, 0, 0], ["V", "1a", 0.216, 0.2179, 0.2186], ["V", "1a", 0.3589, 0.3593, 0.3588], ["V", "1a", 0.5031, 0.4996, 0.4993], ["V", "1a", 0.7154, 0.7188, 0.7183], ["V", "1a", 0.8577, 0.8574, 0.8603], ["P", "1a", 0.1097, 0.4016, 0.815], ["P", "1a", 0.3122, 0.9021, 0.6105], ["P", "1a", 0.4018, 0.8171, 0.1106], ["P", "1a", 0.6104, 0.3126, 0.9035], ["P", "1a", 0.814, 0.1076, 0.3983], ["P", "1a", 0.9057, 0.6114, 0.3155], ["O", "1a", 0.0374, 0.2471, 0.8551], ["O", "1a", 0.1055, 0.92, 0.7659], ["O", "1a", 0.1118, 0.4565, 0.3], ["O", "1a", 0.183, 0.3628, 0.9685], ["O", "1a", 0.2482, 0.855, 0.0373], ["O", "1a", 0.2639, 0.4205, 0.6105], ["O", "1a", 0.2971, 0.1063, 0.4551], ["O", "1a", 0.3513, 0.7481, 0.5419], ["O", "1a", 0.3623, 0.9677, 0.1839], ["O", "1a", 0.4215, 0.6109, 0.2638], ["O", "1a", 0.455, 0.2968, 0.1068], ["O", "1a", 0.4652, 0.8628, 0.6863], ["O", "1a", 0.5399, 0.3504, 0.7483], ["O", "1a", 0.6075, 0.2612, 0.4159], ["O", "1a", 0.609, 0.8023, 0.9555], ["O", "1a", 0.6825, 0.468, 0.8625], ["O", "1a", 0.7528, 0.5346, 0.3549], ["O", "1a", 0.7644, 0.1078, 0.9223], ["O", "1a", 0.7995, 0.953, 0.6027], ["O", "1a", 0.8541, 0.038, 0.2443], ["O", "1a", 0.8642, 0.6823, 0.4684], ["O", "1a", 0.9218, 0.7649, 0.1106], ["O", "1a", 0.9544, 0.6059, 0.7992], ["O", "1a", 0.9657, 0.1856, 0.3588]], "relaxed_in": "r²SCAN+U (U = 1 eV on Cr and 1 eV on V)", "starting_structure": "a calculated one from the Alexandria database"}, "ground_state": {"method": "r²SCAN+U", "program": "dft", "energy_above_hull_meV_per_atom": 51, "band_gap_eV": 0.38, "magnetic_order": "ferrimagnetic", "kind_of_order_is_decided_in_this_method": false}, "notes_on_the_results": {"notes": ["Both edges belong to the minority spin.", "The remaining notes are on the crystal's structure and ground state.", "The crystal's relaxation began in space group R3 with 36 atoms in the primitive cell, and didn't keep that symmetry.", "The magnetic order is undecided, since the lowest states are too close to rank with confidence.", "Against the structure on which the magnetic orders were first compared, the lowest one's relaxation strains the crystal by up to 1.1% and shifts atoms by up to 0.04 Å."]}, "run_times": {"this_property": ["HSE06 single point with band energies (36 atoms, 3×3×3 k-mesh, bands at 9 k-points, spin-polarised): 2.5 min on 32 vCPUs (AMD EPYC)."]}}